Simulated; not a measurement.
{"formula": "BaAuGa", "space_group": "P2_13", "property": "Seebeck coefficient against doping and temperature", "of": {"carriers": "holes"}, "method": {"name": "Boltzmann equation at a constant relaxation time, on HSE06's bands with spin–orbit coupling, as our own script fitted them to its levels and r²SCAN's", "program": "The DFT code and BoltzTraP2 26.3.1", "known_error": "In our tests on five undoped semimetals at 300 K, it had the wrong sign in two, and missed the measured coefficients by 8 to 79 μV/K, while it gave another, Fe₂VAl, a false gap of about 1 eV. In later tests with the DFT code on ScAs and WSi₂, whose bands overlap by over 1 eV, it had the right signs, and missed their small coefficients by up to 7 μV/K. Our only test on a doped crystal whose bands overlap by over 0.1 eV in r²SCAN was Cu₃SbSe₄, which is really a semiconductor, and there it missed measured coefficients by up to 370 μV/K."}, "notes": ["BoltzTraP2 interpolated the bands from 563 k-points that symmetry leaves distinct, and misses further points near the edges by about 4 meV.", "Each mass is that of one parabolic band with as many holes and the same conductivity or Seebeck coefficient. Those are of the holes alone, and count the undoped crystal's own among them.", "While one sign of carrier conducts, the coefficient depends on how the relaxation time changes with energy, and not on its length. The second set of values has scattering in proportion to the density of states, which in doped crystals missed measurements by more, nearly always falling short, and sometimes had the wrong sign. Among undoped semimetals it had the measured sign in CoSi, NbP, NbAs, TaAs and ScAs, but on r²SCAN's bands not in Fe₂VAl.", "Doping only moves the Fermi level in the static crystal's bands, which is crude at 10²¹ per cm³. Phonon drag and polarons are left out, and whether the crystal can be so doped or so heated isn't calculated."], "caution": "Some of these results are doubtful; see the notes after them.", "structure": {"cell": {"a": 6.969}, "sites": [["Ba", "4a", 0.1133, 0.1133, 0.1133], ["Au", "4a", 0.8359, 0.8359, 0.8359], ["Ga", "4a", 0.4119, 0.4119, 0.4119]], "relaxed_in": "r²SCAN", "starting_structure": "a calculated one from the Materials Cloud three-dimensional crystals database, as copied in the data set Massive Atomic Diversity"}, "values": {"net_doping_per_cm3": [1e+18, 1e+19, 1e+20, 1e+21], "seebeck_coefficient_microvolt_per_K": {"300 K": [10, 10, 11, 16], "600 K": [21, 21, 22, 30], "900 K": [28, 29, 30, 39]}, "seebeck_coefficient_with_scattering_by_density_of_states_microvolt_per_K": {"300 K": [-7, -7, -8, -14], "600 K": [-12, -13, -14, -22], "900 K": [-15, -15, -16, -24]}, "conductivity_over_relaxation_time_1e18_per_ohm_m_s": {"300 K": [77, 77, 78, 95], "600 K": [78, 78, 79, 95], "900 K": [80, 80, 81, 96]}, "undoped_seebeck_coefficient_microvolt_per_K": {"300 K": 10, "600 K": 21, "900 K": 28}, "undoped_seebeck_coefficient_with_scattering_by_density_of_states_microvolt_per_K": {"300 K": -7, "600 K": -12, "900 K": -14}, "undoped_conductivity_over_relaxation_time_1e18_per_ohm_m_s": {"300 K": 77, "600 K": 78, "900 K": 80}, "undoped_carriers_of_each_sign_per_cm3": {"300 K": 6.8e+20, "600 K": 7.1e+20, "900 K": 7.9e+20}, "fermi_level_below_the_valence_band_top_eV": {"300 K": [0.52, 0.53, 0.54, 0.65], "600 K": [0.52, 0.52, 0.53, 0.63], "900 K": [0.5, 0.5, 0.51, 0.61]}, "conductivity_mass_in_electron_masses": {"300 K": [0.39, 0.39, 0.4, 0.48], "600 K": [0.41, 0.41, 0.42, 0.51], "900 K": [0.45, 0.45, 0.46, 0.55]}, "seebeck_mass_in_electron_masses": {"300 K": [0.84, 0.84, 0.87, 1.2], "600 K": [0.9, 0.9, 0.92, 1.2], "900 K": [0.95, 0.95, 0.97, 1.1]}, "highest_power_factor_over_relaxation_time_1e10_W_per_m_K2_s": {"300 K": 2.5, "600 K": 8.8, "900 K": 15}, "doping_at_that_power_factor_per_cm3": {"300 K": 1e+21, "600 K": 1e+21, "900 K": 1e+21}, "seebeck_coefficient_at_that_power_factor_microvolt_per_K": {"300 K": 16, "600 K": 30, "900 K": 39}, "overlap_of_these_bands_eV": 0.88}, "ground_state": {"method": "r²SCAN", "program": "dft", "energy_above_hull_meV_per_atom": 0, "magnetic_order": "none"}, "notes_on_the_results": {"notes": ["The bands are r²SCAN's, corrected by a fit to HSE06's own levels at 58 k-points. Near the edges the fit misses a point that is left out of it by about 19 meV, on average.", "The bands have an overlap of 0.88 eV, against an overlap of 0.68 eV in r²SCAN with spin–orbit coupling. A narrow gap or an overlap can change much with the method, and these results with it.", "Within 0.3 eV of their top, the valence bands have maxima at R (one valley) and at a point near k = (0.47, 0.47, 0.47) (one valley, 0.27 eV lower). Here k is in the reciprocal axes of the conventional cell. Near the valence band's top the fit misses one of HSE06's own levels by 30 meV, so a valley there may be only the fit's, and the holes' masses and coefficients may be well off. Valleys with a barrier of under 15 meV between them count as one.", "If the real crystal has a gap, even HSE06 may leave it too narrow or closed, since the structure was relaxed without one, which can move the bonds that set it.", "The undoped crystal's own electrons and holes change the coefficient by 10 μV/K or more up to 10²¹ per cm³ at 300 K, up to 10²¹ at 600 K and up to 10²¹ at 900 K, and the second set's often at heavier doping and lower temperature too. Those values hang on the overlap, and on giving electrons and holes the same relaxation time.", "The undoped values hang on the overlap, and the coefficient above all on the assumption that electrons and holes have the same relaxation time. At 300, 600 and 900 K the two sets disagree even in its sign, so the bands alone don't settle it.", "The highest power factor is sought among the dopings of 10¹⁷ to 10²¹ per cm³ that give the coefficient the carriers' own sign, and leave the Fermi level within 0.5 eV of the overlap. At 300, 600 and 900 K it is still rising at one of those limits. At 300, 600 and 900 K its coefficient is under 100 μV/K in size, so the carriers' own conduction of heat would leave a poor thermoelectric."]}, "run_times": {"this_property": ["r²SCAN+SOC single point with band energies, 12 runs (12 atoms, 250 k-points): from 26 s (bands at 4 k-points) to 2.0 min (bands at 90 k-points) on 16 vCPUs (AMD EPYC), summing to 15 min.", "Gaussian-process model of a hybrid's correction to the bands, 5 runs: 3 s each on 4 vCPUs (AMD EPYC), summing to 15 s.", "HSE06+SOC single point with band energies, 9 runs (12 atoms, 3×3×3 k-mesh, bands at 6 k-points, light settings): 4.3 to 6.3 min each on 32 vCPUs (AMD EPYC), summing to 45 min.", "BoltzTraP2, band interpolation and Boltzmann transport (12 atoms, 28 bands, 563 irreducible k-points): 8 s on 4 vCPUs (AMD EPYC).", "BoltzTraP2, band interpolation and search for valleys (12 atoms, 28 bands, 563 irreducible k-points): 7 s on 4 vCPUs (AMD EPYC).", "Together these used 28 vCPU-hours."]}}